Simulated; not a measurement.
{"material": "amorphous SiO₂/largely crystalline HfO₂ with an oxide layer of Rb, at 10.9×10¹⁴ cations/cm²", "family": "thinner and thicker dipole layers between amorphous silica and largely crystalline hafnia", "design": {"dopant": "Rb", "codopant": null, "share": 50, "cations": 12}, "added_cations_1e14_per_cm2": {"Rb": 10.88}, "method": "Learned potentials made this structure. NEP89 quenched the two films, and PET-MAD relaxed them, and then, with every mass set to 25 u, melted the middle of the stack at 5000 K, held it at 3200 K for 4.5 ps, cooled it to 1400 K in 9 ps and then to 100 K, and relaxed it. r²SCAN at 500 eV (PAW, Γ point, dipole correction) then relaxed it for up to 12 steps, towards 0.12 eV/Å. Atoms tagged 0 stayed where the potentials put them, and those tagged 2 moved as one body. The undoped stacks' and crystalline oxides' values were calculated beforehand in the DFT code, with the same PAW files. A threshold shift is the vacuum step of a blank, which is the same stack with a layer of HfO₂, less this stack's. The blank's layer has as many cations as this one. What HSE06 adds to the blank is taken from a blank with eight. No cell was tested for whether bonds still join the silica to the hafnia.", "check_against_measurements": "At this dose the method failed its check. With La, Al and Y, mean shifts from the blank were 0.37 V off, where predicting no shift gives 0.29, though the three came out in the measured order. From the stack with no layer, which wasn't the check's zero, they were 0.20 V off. The measured values were interpolated or scaled from other doses, and the other elements and quantities are unchecked at this one. No measured shift was compared for Rb.", "limits": "There is no silicon channel, gate metal or fixed charge, and the layer was put at the interface by hand. The potentials have no explicit long-range electrostatics. PET-MAD's energies favour large dipoles more than r²SCAN's do, so it probably exaggerates differences between layers. The slab's free faces can set its gap. The melt's height is fixed by an assumed volume for each oxide, which the added thickness mostly repeats.", "note": "This is one small glass. Its step scatters from glass to glass by 0.6 to 1.2 V, depending on the layer, so only the mean of many is a prediction. A state's shares are as the DFT code divides it among the atoms, and another division would give other shares.", "zero_of_the_shifts": "The blank only adds HfO₂ to HfO₂, which should shift nothing, yet its vacuum step lies 0.41 ± 0.05 V from that of the stack with no layer, for an unknown cause. So the zero of these shifts is unsure by about that much, and those from the blank were mostly more negative than the measured ones.", "threshold_shift_of_all_cells_V": {"mean": -2.973, "standard_error": 0.124, "cells": 98, "mean_from_the_stack_with_no_layer": -2.576}, "r2SCAN": {"vacuum_step_hafnia_less_silica_eV": 2.215, "slab_gap_eV": 1.622, "highest_filled_state_shares": {"Si": 0.0, "O": 0.95, "Hf": 0.04, "Rb": 0.0}, "lowest_empty_state_shares": {"Si": 0.36, "O": 0.62, "Hf": 0.0, "Rb": 0.02}, "threshold_shift_V": -3.564, "largest_force_left_eV_per_angstrom": 0.116, "dopants": {"Rb": {"effective_coordination_number": 5.07, "oxygen_bond_angstrom": 2.861, "share_of_its_oxygens_on_Si": 0.44, "share_of_its_oxygens_on_Hf": 0.63}}, "Si_O_Si_bridges": 44, "oxygens_on_one_Si": 7, "O_O_bonds": 0}, "structure_from_the_learned_potentials": {"cell_angstrom": [10.5, 10.5, 31.0], "elements": "Si O Si Si Si O O O O Si O O Si O O O O O Si O O Si O O Si Si O Si O Si O O O O Si O O Si O Si O O O Si Si O Si Si Si O Si O O O Si O O O O O O O O Si O O O O O Si O O O Hf Hf Hf Hf Hf Hf O Hf O Hf O O O O O Hf Hf O O O O Hf O O O Hf O O O O O Hf O O O O Hf Hf Hf Hf O O O O O O O O Hf O Hf O O O Hf O O O O Hf O O O O Hf O Hf O O Hf O O Rb Rb Rb Rb Rb Rb Rb Rb O O O Rb Rb O Rb Rb O", "tags": "111101100011101111100011001001100010010001111001001111000110010000110111121221211111212122211222211112121211212212112211112112211122112222221222111111111111111111", "positions_angstrom": [[8.401, 8.912, 11.959], [9.372, 10.245, 12.016], [4.112, 7.064, 13.257], [2.429, 7.527, 9.529], [8.864, 7.868, 6.443], [10.258, 2.218, 11.937], [2.092, 7.922, 10.947], [5.533, 2.681, 6.78], [7.373, 4.471, 6.14], [2.384, 2.802, 8.996], [5.209, 7.599, 17.231], [9.272, 4.048, 10.408], [4.79, 4.574, 11.893], [10.433, 10.126, 8.671], [4.128, 9.86, 16.199], [8.821, 1.255, 9.892], [8.711, 8.176, 10.514], [3.267, 1.69, 9.805], [7.703, 7.502, 9.444], [9.747, 3.645, 5.492], [7.304, 3.575, 8.585], [9.928, 2.061, 5.872], [5.134, 5.816, 12.904], [8.5, 8.01, 13.231], [4.35, 5.27, 8.9], [6.373, 3.944, 7.291], [4.516, 9.91, 10.369], [0.784, 9.171, 7.659], [3.167, 4.187, 8.781], [2.061, 4.869, 13.065], [0.774, 4.723, 11.984], [6.188, 0.344, 5.762], [8.029, 0.079, 7.607], [1.421, 7.861, 8.345], [0.165, 3.546, 11.068], [2.064, 2.247, 7.533], [4.922, 0.519, 8.114], [6.082, 1.882, 12.075], [10.311, 8.581, 6.522], [8.949, 4.845, 6.273], [3.718, 6.763, 8.98], [1.676, 4.257, 14.446], [6.853, 9.517, 11.769], [8.482, 4.563, 9.103], [4.669, 0.866, 9.666], [1.906, 10.106, 6.976], [2.13, 1.106, 6.399], [9.011, 1.229, 11.498], [5.07, 1.144, 6.614], [5.334, 5.141, 7.632], [4.066, 8.238, 16.263], [4.594, 8.171, 12.174], [5.813, 1.677, 10.449], [7.767, 5.898, 9.657], [7.746, 10.481, 6.001], [3.649, 1.097, 5.816], [9.071, 6.394, 5.768], [5.03, 5.008, 10.35], [5.916, 3.517, 12.319], [9.815, 1.931, 7.501], [0.899, 1.515, 5.401], [5.197, 1.06, 13.052], [9.45, 4.824, 7.83], [9.256, 0.728, 8.44], [8.181, 7.773, 7.928], [7.981, 8.925, 5.562], [3.278, 4.094, 12.208], [7.722, 1.781, 12.277], [8.751, 1.072, 5.284], [5.546, 8.864, 11.061], [6.178, 7.926, 9.865], [1.078, 3.065, 9.856], [1.454, 9.116, 21.442], [7.046, 9.13, 25.287], [7.008, 9.016, 21.621], [8.796, 6.546, 24.188], [5.294, 1.295, 24.185], [1.974, 10.186, 16.432], [5.294, 6.544, 24.189], [7.242, 7.552, 20.256], [7.0, 5.529, 21.285], [3.215, 0.541, 19.739], [7.036, 7.26, 18.203], [6.345, 5.465, 19.163], [1.793, 10.425, 25.656], [8.452, 3.861, 21.288], [0.049, 5.138, 23.708], [0.854, 3.341, 20.282], [0.045, 9.133, 25.287], [1.794, 6.545, 24.192], [0.042, 10.387, 23.703], [1.841, 1.213, 22.061], [7.859, 9.097, 17.927], [3.543, 10.382, 23.701], [0.045, 3.881, 25.289], [7.046, 2.408, 23.897], [1.792, 2.731, 25.713], [5.526, 6.472, 22.13], [0.025, 7.558, 21.1], [1.826, 1.521, 17.294], [8.874, 6.411, 22.106], [8.796, 7.982, 25.715], [10.145, 5.798, 19.993], [5.294, 10.423, 25.658], [7.101, 2.104, 21.265], [0.046, 7.663, 23.897], [1.729, 0.173, 14.669], [5.716, 3.383, 16.972], [8.793, 10.424, 25.662], [3.615, 10.495, 21.603], [8.796, 1.295, 24.187], [3.545, 9.131, 25.286], [0.089, 0.19, 21.58], [1.795, 7.985, 25.716], [5.148, 1.312, 22.048], [9.228, 9.126, 21.445], [7.047, 10.381, 23.702], [3.544, 7.657, 23.9], [4.989, 9.111, 21.411], [8.176, 6.319, 17.023], [3.476, 3.326, 18.97], [5.493, 3.642, 18.843], [0.044, 2.415, 23.894], [9.669, 9.653, 18.542], [1.363, 6.245, 21.959], [7.046, 7.658, 23.898], [8.792, 5.173, 25.659], [10.326, 4.596, 21.491], [8.916, 1.347, 22.11], [4.436, 7.594, 14.74], [5.295, 2.731, 25.712], [3.541, 5.13, 23.706], [1.977, 1.979, 19.219], [6.919, 2.319, 19.292], [7.042, 5.132, 23.704], [3.544, 2.408, 23.898], [5.293, 5.172, 25.662], [3.543, 3.879, 25.289], [8.796, 2.732, 25.715], [1.792, 1.297, 24.184], [0.166, 8.142, 19.14], [5.295, 7.982, 25.712], [7.045, 3.879, 25.287], [1.795, 5.174, 25.668], [5.893, 3.806, 21.12], [1.512, 5.733, 18.015], [3.842, 2.356, 15.208], [8.929, 3.872, 18.311], [6.627, 9.882, 14.77], [10.177, 7.496, 15.394], [8.152, 5.455, 12.551], [3.322, 3.784, 21.654], [6.234, 5.321, 15.452], [2.501, 8.014, 16.617], [2.616, 6.437, 13.153], [7.136, 0.112, 20.625], [3.594, 7.111, 20.448], [5.616, 0.155, 18.381], [0.011, 9.852, 16.814], [2.184, 10.43, 12.109], [10.482, 2.124, 15.008], [0.095, 0.681, 19.572]]}, "structure_after_r2SCAN": {"cell_angstrom": [10.5, 10.5, 31.0], "elements": "Si O Si Si Si O O O O Si O O Si O O O O O Si O O Si O O Si Si O Si O Si O O O O Si O O Si O Si O O O Si Si O Si Si Si O Si O O O Si O O O O O O O O Si O O O O O Si O O O Hf Hf Hf Hf Hf Hf O Hf O Hf O O O O O Hf Hf O O O O Hf O O O Hf O O O O O Hf O O O O Hf Hf Hf Hf O O O O O O O O Hf O Hf O O O Hf O O O O Hf O O O O Hf O Hf O O Hf O O Rb Rb Rb Rb Rb Rb Rb Rb O O O Rb Rb O Rb Rb O", "tags": "111101100011101111100011001001100010010001111001001111000110010000110111121221211111212122211222211112121211212212112211112112211122112222221222111111111111111111", "positions_angstrom": [[8.437, 8.861, 11.957], [9.413, 10.192, 11.995], [4.174, 6.981, 13.213], [2.44, 7.547, 9.535], [8.864, 7.868, 6.443], [10.272, 2.18, 11.916], [2.101, 7.99, 10.937], [5.533, 2.681, 6.78], [7.373, 4.471, 6.14], [2.384, 2.802, 8.996], [5.202, 7.296, 17.17], [9.282, 4.056, 10.424], [4.869, 4.523, 11.841], [10.433, 10.126, 8.671], [4.12, 9.633, 16.218], [8.827, 1.239, 9.891], [8.745, 8.182, 10.478], [3.275, 1.683, 9.786], [7.717, 7.495, 9.453], [9.747, 3.645, 5.492], [7.304, 3.575, 8.585], [9.928, 2.061, 5.872], [5.218, 5.763, 12.83], [8.533, 7.932, 13.199], [4.35, 5.27, 8.9], [6.373, 3.944, 7.291], [4.534, 9.882, 10.354], [0.784, 9.171, 7.659], [3.167, 4.187, 8.781], [2.161, 4.754, 13.016], [0.84, 4.657, 11.963], [6.188, 0.344, 5.762], [8.029, 0.079, 7.607], [1.421, 7.861, 8.345], [0.173, 3.511, 11.064], [2.064, 2.247, 7.533], [4.922, 0.519, 8.114], [6.107, 1.827, 12.054], [10.311, 8.581, 6.522], [8.949, 4.845, 6.273], [3.718, 6.763, 8.98], [1.827, 4.083, 14.379], [6.888, 9.473, 11.761], [8.484, 4.561, 9.125], [4.672, 0.844, 9.677], [1.906, 10.106, 6.976], [2.13, 1.106, 6.399], [9.036, 1.173, 11.506], [5.07, 1.144, 6.614], [5.334, 5.141, 7.632], [4.067, 8.019, 16.243], [4.615, 8.103, 12.122], [5.848, 1.642, 10.413], [7.769, 5.897, 9.647], [7.746, 10.481, 6.001], [3.649, 1.097, 5.816], [9.071, 6.394, 5.768], [5.092, 4.975, 10.296], [5.991, 3.464, 12.257], [9.815, 1.931, 7.501], [0.899, 1.515, 5.401], [5.176, 0.993, 12.973], [9.45, 4.824, 7.83], [9.256, 0.728, 8.44], [8.181, 7.773, 7.928], [7.981, 8.925, 5.562], [3.355, 4.019, 12.095], [7.738, 1.699, 12.275], [8.751, 1.072, 5.284], [5.573, 8.844, 11.062], [6.195, 7.936, 9.831], [1.048, 3.042, 9.81], [1.637, 8.682, 21.303], [7.206, 8.692, 25.151], [7.136, 8.534, 21.486], [8.956, 6.108, 24.052], [5.453, 0.856, 24.049], [1.893, 9.877, 16.488], [5.454, 6.106, 24.053], [7.392, 7.096, 20.08], [7.171, 5.091, 21.157], [3.336, 0.078, 19.599], [7.067, 6.83, 18.036], [6.454, 5.018, 18.984], [1.953, 9.987, 25.52], [8.622, 3.44, 21.186], [0.209, 4.699, 23.573], [1.041, 2.954, 20.221], [0.205, 8.695, 25.152], [1.954, 6.106, 24.056], [0.201, 9.949, 23.568], [2.023, 0.803, 21.901], [7.945, 8.617, 17.76], [3.702, 9.944, 23.565], [0.205, 3.442, 25.154], [7.206, 1.969, 23.762], [1.952, 2.293, 25.577], [5.718, 6.068, 21.979], [0.21, 7.116, 20.914], [1.847, 1.259, 17.245], [9.038, 6.045, 21.948], [8.956, 7.544, 25.579], [10.322, 5.36, 19.848], [5.454, 9.985, 25.522], [7.282, 1.637, 21.162], [0.206, 7.225, 23.762], [1.619, -0.135, 14.718], [5.931, 2.8, 16.881], [8.952, 9.985, 25.526], [3.762, 10.038, 21.471], [8.956, 0.857, 24.051], [3.705, 8.692, 25.15], [0.282, -0.227, 21.483], [1.954, 7.546, 25.58], [5.318, 0.848, 21.886], [9.432, 8.741, 21.011], [7.206, 9.942, 23.566], [3.704, 7.218, 23.764], [5.158, 8.676, 21.187], [8.062, 5.873, 16.714], [3.666, 2.869, 18.845], [5.68, 3.157, 18.755], [0.204, 1.977, 23.759], [9.637, 9.229, 18.699], [1.517, 5.803, 21.807], [7.206, 7.219, 23.762], [8.952, 4.735, 25.523], [10.489, 4.191, 21.401], [9.086, 0.89, 21.973], [4.494, 7.486, 14.683], [5.455, 2.293, 25.576], [3.701, 4.692, 23.57], [2.102, 1.566, 19.187], [7.139, 1.851, 19.188], [7.202, 4.693, 23.568], [3.704, 1.97, 23.762], [5.452, 4.734, 25.526], [3.703, 3.441, 25.153], [8.956, 2.293, 25.579], [1.952, 0.858, 24.048], [0.281, 7.709, 18.932], [5.455, 7.544, 25.576], [7.205, 3.441, 25.151], [1.954, 4.736, 25.532], [6.069, 3.358, 20.958], [1.701, 5.317, 17.905], [3.845, 1.988, 15.375], [9.084, 3.459, 18.225], [6.71, 9.789, 14.949], [10.067, 7.339, 15.583], [8.316, 5.31, 12.983], [3.507, 3.346, 21.532], [5.854, 4.918, 15.5], [2.51, 7.722, 16.541], [2.693, 6.325, 13.069], [7.342, -0.372, 20.483], [3.755, 6.62, 20.349], [5.728, -0.287, 18.366], [-0.032, 9.63, 16.935], [2.35, 10.415, 12.284], [10.558, 1.95, 15.152], [0.273, 0.295, 19.5]]}, "run_times": ["melt and quench of 2 cells with the learned potential PET-MAD, 64 runs (162 atoms): 3,650 to 7,437 s each on 4 vCPUs (AMD EPYC).", "r²SCAN relaxation, 106 runs (162 atoms): 187 to 972 s each on 16 vCPUs (AMD EPYC, Intel Xeon).", "HSE06 single point, 4 runs (162 atoms): 448 to 1,031 s each on 16 vCPUs (AMD EPYC, Intel Xeon).", "r²SCAN relaxation (162 atoms): 435 s on 16 vCPUs (AMD EPYC)."]}